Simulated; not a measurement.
{"material": "amorphous SiO₂/largely crystalline HfO₂ with an oxide layer of 75% Sc and 25% Ta", "family": "dipole layers between amorphous silica and largely crystalline hafnia", "design": {"dopant": "Ta", "codopant": "Sc", "share": 75}, "added_cations_1e14_per_cm2": {"Sc": 5.44, "Ta": 1.81}, "method": "Learned potentials made this structure. NEP89 quenched the two films, and PET-MAD relaxed them, and then, with every mass set to 25 u, melted the middle of the stack at 5000 K, held it at 3200 K for 4.5 ps, cooled it to 1400 K in 9 ps and then to 100 K, and relaxed it. r²SCAN at 500 eV (PAW, Γ point, dipole correction) then relaxed it for up to 12 steps, towards 0.12 eV/Å. Atoms tagged 0 stayed where the potentials put them, and those tagged 2 moved as one body. The undoped stacks' and crystalline oxides' values were calculated beforehand in the DFT code, with the same PAW files. A threshold shift is the vacuum step of a blank, which is the same stack with a layer of HfO₂, less this stack's.", "check_against_measurements": "This method missed its check: for six elements, differences between mean shifts were 0.32 V off, where 0.25 was allowed and predicting no change gives 0.44. That supports a large change's direction, and not its size. The other quantities are unchecked. Measured with Sc alone, in other stacks: −0.05 V for a whole film of its oxide, with fixed charge taken out (Adachi et al., ECS Transactions 11(4), 157, 2007).", "limits": "There is no silicon channel, gate metal or fixed charge, and the layer was put at the interface by hand. The potentials have no explicit long-range electrostatics. PET-MAD's energies favour large dipoles more than r²SCAN's do, so it probably exaggerates differences between layers. The slab's free faces can set its gap. The melt's height is fixed by an assumed volume for each oxide, which the added thickness mostly repeats.", "note": "This is one small glass. Its step scatters from glass to glass by 0.6 to 1.2 V, depending on the layer, so only the mean of many is a prediction. A state's shares are as the DFT code divides it among the atoms, and another division would give other shares.", "zero_of_the_shifts": "The blank only adds HfO₂ to HfO₂, which should shift nothing, yet its vacuum step lies 0.26 ± 0.05 V from that of the stack with no layer, for an unknown cause. So the zero of these shifts is unsure by about that much, and those from the blank were mostly more negative than the measured ones. This layer's mean shift is negative from the blank and positive from the stack with no layer, so the calculation doesn't show which way it moves a threshold.", "threshold_shift_of_all_cells_V": {"mean": -0.131, "standard_error": 0.081, "cells": 126, "mean_from_the_stack_with_no_layer": 0.129}, "r2SCAN": {"vacuum_step_hafnia_less_silica_eV": -1.6, "slab_gap_eV": 4.143, "highest_filled_state_shares": {"O": 0.94, "Si": 0.01, "Hf": 0.01, "Sc": 0.03, "Ta": 0.01}, "lowest_empty_state_shares": {"O": 0.39, "Si": 0.0, "Hf": 0.6, "Sc": 0.0, "Ta": 0.0}, "threshold_shift_V": 0.177, "largest_force_left_eV_per_angstrom": 0.082, "dopants": {"Sc": {"effective_coordination_number": 4.7, "oxygen_bond_angstrom": 2.05, "share_of_its_oxygens_on_Si": 0.46, "share_of_its_oxygens_on_Hf": 0.46}, "Ta": {"effective_coordination_number": 4.66, "oxygen_bond_angstrom": 1.921, "share_of_its_oxygens_on_Si": 0.11, "share_of_its_oxygens_on_Hf": 0.56}}, "Si_O_Si_bridges": 41, "oxygens_on_one_Si": 14, "O_O_bonds": 0}, "structure_from_the_learned_potentials": {"cell_angstrom": [10.5, 10.5, 29.0], "elements": "O O Si O O O O O O Si Si O Si Si Si O O O Si O O O Si O O O Si Si O O Si O O O Si O Si O O Si O O O O O Si O Si O Si Si O O Si Si Si O O O O O Si O O O O Si Si O O O O Hf Hf O Hf O O Hf O Hf O O Hf Hf O Hf O Hf O O O O O O Hf O O O O O Hf O Hf O O Hf Hf O O Hf O O O O O O O O O Hf O O O O Hf O O Hf Hf Hf O O Hf O Hf Hf O O O O O Hf O O O O O O O O Sc Sc O O Ta O Sc Sc O O Ta Sc O O Sc", "tags": "1000010001111101010001000001111010010001110111011001110010010001001010101112121211112221212222111111221111212121222121221211221211112222222211221111111111111111111111", "positions_angstrom": [[5.524, 4.272, 10.191], [2.27, 1.735, 8.397], [4.449, 5.534, 6.2], [8.019, 7.15, 5.207], [8.524, 3.012, 6.431], [0.363, 4.569, 10.533], [5.318, 6.712, 5.459], [0.569, 9.319, 8.647], [6.514, 10.289, 7.697], [2.836, 0.777, 9.595], [1.633, 6.745, 12.603], [6.071, 8.538, 9.923], [0.311, 0.844, 11.438], [2.679, 8.033, 14.962], [6.81, 8.898, 8.515], [10.08, 9.935, 11.24], [5.598, 1.404, 5.834], [8.342, 9.067, 9.159], [6.651, 0.181, 6.099], [6.735, 7.722, 7.405], [9.37, 0.597, 7.851], [5.994, 2.223, 16.047], [8.494, 4.187, 7.544], [1.124, 5.967, 8.322], [9.398, 8.479, 6.898], [2.342, 7.92, 7.176], [1.857, 1.486, 6.809], [9.701, 3.505, 10.167], [4.149, 1.388, 10.272], [8.946, 9.22, 14.361], [7.596, 9.941, 13.864], [7.057, 4.287, 8.244], [6.494, 1.941, 11.08], [2.818, 5.676, 6.106], [5.484, 4.293, 8.589], [6.064, 7.707, 16.459], [4.62, 2.615, 6.332], [8.17, 0.663, 5.662], [8.886, 5.684, 7.128], [5.967, 8.696, 11.571], [0.07, 7.256, 12.875], [6.518, 4.185, 12.549], [1.88, 10.378, 6.577], [1.875, 5.362, 13.447], [1.792, 0.669, 10.815], [0.681, 6.054, 9.916], [4.791, 5.529, 7.795], [5.424, 9.151, 16.115], [6.316, 9.728, 14.864], [1.972, 9.331, 7.811], [1.638, 6.504, 6.856], [10.058, 2.021, 10.618], [0.231, 1.25, 12.99], [6.713, 3.561, 11.088], [9.27, 1.555, 6.527], [6.573, 7.714, 5.785], [9.884, 6.983, 10.073], [0.367, 1.914, 6.25], [4.869, 4.063, 5.6], [4.78, 1.82, 12.994], [4.868, 2.918, 7.934], [9.285, 6.987, 6.246], [3.149, 9.836, 8.803], [8.249, 3.927, 10.741], [9.59, 3.572, 8.572], [6.321, 9.27, 5.312], [5.097, 1.175, 11.575], [9.541, 9.507, 8.154], [2.721, 7.722, 13.352], [3.066, 2.214, 6.012], [1.828, 6.612, 10.99], [0.346, 6.641, 5.854], [4.562, 4.246, 19.672], [8.437, 4.345, 19.646], [9.965, 0.549, 20.121], [3.043, 0.69, 22.256], [10.314, 5.669, 15.771], [8.293, 9.781, 21.777], [4.646, 9.66, 19.617], [6.541, 7.376, 23.79], [9.696, 1.724, 18.141], [6.766, 4.919, 16.782], [10.018, 5.726, 20.186], [8.345, 9.665, 19.678], [10.042, 5.937, 22.267], [3.039, 4.563, 23.741], [8.296, 3.272, 23.363], [2.859, 3.251, 19.678], [4.794, 8.524, 23.361], [6.565, 5.314, 19.926], [1.294, 7.053, 21.975], [4.791, 1.808, 21.97], [4.793, 7.055, 21.972], [3.04, 9.813, 23.724], [7.985, 6.212, 14.614], [10.096, 7.072, 18.452], [10.286, 3.243, 19.405], [0.878, 0.446, 17.998], [8.322, 0.224, 17.97], [8.208, 3.517, 14.546], [10.041, 7.375, 23.79], [3.043, 5.936, 22.267], [3.899, 8.931, 15.543], [1.338, 4.425, 19.73], [2.835, 3.948, 16.225], [7.869, 2.593, 18.935], [6.542, 5.94, 22.264], [0.238, 9.63, 16.524], [10.046, 2.123, 23.784], [3.096, 0.407, 20.085], [8.293, 8.527, 23.362], [2.889, 8.462, 19.8], [8.298, 4.532, 21.784], [1.297, 1.807, 21.965], [1.288, 9.779, 21.777], [8.654, 5.624, 18.016], [6.545, 9.819, 23.733], [10.152, 8.541, 19.802], [4.798, 9.78, 21.778], [10.047, 4.565, 23.741], [1.329, 9.801, 19.626], [3.043, 2.12, 23.79], [4.507, 5.478, 18.012], [1.276, 5.825, 18.257], [4.788, 4.529, 21.784], [4.792, 3.272, 23.365], [6.462, 0.12, 20.027], [6.543, 4.566, 23.735], [3.019, 6.997, 18.404], [6.492, 6.623, 18.087], [9.644, 2.0, 14.431], [1.362, 8.408, 17.895], [8.291, 7.056, 21.973], [10.045, 0.688, 22.257], [6.543, 2.126, 23.786], [1.293, 8.523, 23.362], [6.543, 0.69, 22.258], [3.045, 7.373, 23.793], [10.042, 9.817, 23.732], [8.294, 1.807, 21.97], [9.521, 8.083, 16.754], [3.057, 5.803, 20.133], [1.295, 3.272, 23.363], [1.293, 4.528, 21.782], [5.636, 7.319, 12.312], [1.272, 8.864, 15.079], [7.81, 7.889, 18.973], [5.225, 4.503, 14.67], [9.344, 3.261, 16.833], [5.294, 10.12, 17.484], [2.567, 6.692, 15.895], [9.59, 7.387, 14.731], [9.324, 8.266, 11.426], [5.127, 10.05, 11.791], [4.998, 7.786, 18.907], [1.569, 4.825, 15.246], [0.605, 3.34, 14.732], [6.18, 5.833, 13.597], [4.868, 3.904, 16.534], [9.934, 0.896, 16.01], [5.205, 2.86, 18.456], [8.492, 4.72, 15.996], [6.182, 2.674, 14.082], [7.436, 9.14, 12.331], [7.802, 1.048, 13.758], [6.445, 1.452, 17.825]]}, "structure_after_r2SCAN": {"cell_angstrom": [10.5, 10.5, 29.0], "elements": "O O Si O O O O O O Si Si O Si Si Si O O O Si O O O Si O O O Si Si O O Si O O O Si O Si O O Si O O O O O Si O Si O Si Si O O Si Si Si O O O O O Si O O O O Si Si O O O O Hf Hf O Hf O O Hf O Hf O O Hf Hf O Hf O Hf O O O O O O Hf O O O O O Hf O Hf O O Hf Hf O O Hf O O O O O O O O O Hf O O O O Hf O O Hf Hf Hf O O Hf O Hf Hf O O O O O Hf O O O O O O O O Sc Sc O O Ta O Sc Sc O O Ta Sc O O Sc", "tags": "1000010001111101010001000001111010010001110111011001110010010001001010101112121211112221212222111111221111212121222121221211221211112222222211221111111111111111111111", "positions_angstrom": [[5.513, 4.318, 10.186], [2.27, 1.735, 8.397], [4.449, 5.534, 6.2], [8.019, 7.15, 5.207], [8.524, 3.012, 6.431], [0.343, 4.611, 10.537], [5.318, 6.712, 5.459], [0.569, 9.319, 8.647], [6.514, 10.289, 7.697], [2.838, 0.772, 9.579], [1.439, 6.888, 12.522], [6.066, 8.541, 9.914], [0.318, 0.822, 11.4], [2.42, 8.224, 14.857], [6.81, 8.898, 8.515], [10.031, 9.96, 11.113], [5.598, 1.404, 5.834], [8.335, 9.073, 9.158], [6.651, 0.181, 6.099], [6.735, 7.722, 7.405], [9.37, 0.597, 7.851], [5.679, 2.24, 15.892], [8.494, 4.187, 7.544], [1.124, 5.967, 8.322], [9.398, 8.479, 6.898], [2.342, 7.92, 7.176], [1.857, 1.486, 6.809], [9.704, 3.526, 10.169], [4.174, 1.398, 10.176], [8.845, 9.421, 14.415], [7.477, 10.012, 13.79], [7.057, 4.287, 8.244], [6.466, 2.013, 11.102], [2.818, 5.676, 6.106], [5.484, 4.293, 8.589], [5.73, 7.71, 16.193], [4.62, 2.615, 6.332], [8.17, 0.663, 5.662], [8.886, 5.684, 7.128], [5.9, 8.723, 11.55], [-0.143, 7.35, 12.759], [6.471, 4.288, 12.534], [1.88, 10.378, 6.577], [1.719, 5.517, 13.364], [1.816, 0.646, 10.816], [0.611, 6.081, 9.874], [4.791, 5.529, 7.795], [5.19, 9.213, 15.924], [6.179, 9.809, 14.752], [1.972, 9.331, 7.811], [1.638, 6.504, 6.856], [10.109, 2.062, 10.632], [0.203, 1.149, 12.967], [6.698, 3.628, 11.096], [9.27, 1.555, 6.527], [6.573, 7.714, 5.785], [9.767, 6.948, 9.949], [0.367, 1.914, 6.25], [4.869, 4.063, 5.6], [4.583, 1.899, 12.872], [4.868, 2.918, 7.934], [9.285, 6.987, 6.246], [3.149, 9.836, 8.803], [8.252, 3.928, 10.766], [9.59, 3.572, 8.572], [6.321, 9.27, 5.312], [5.056, 1.235, 11.515], [9.541, 9.507, 8.154], [2.474, 7.91, 13.253], [3.066, 2.214, 6.012], [1.702, 6.747, 10.926], [0.346, 6.641, 5.854], [4.186, 4.299, 19.452], [8.082, 4.415, 19.426], [9.595, 0.604, 19.901], [2.662, 0.73, 22.024], [10.044, 5.801, 15.595], [7.912, 9.822, 21.545], [4.276, 9.696, 19.392], [6.16, 7.417, 23.558], [9.384, 1.816, 17.995], [6.454, 4.924, 16.585], [9.656, 5.795, 19.955], [7.966, 9.727, 19.449], [9.661, 5.978, 22.035], [2.658, 4.603, 23.508], [7.915, 3.313, 23.131], [2.484, 3.302, 19.434], [4.413, 8.564, 23.129], [6.194, 5.375, 19.72], [0.913, 7.094, 21.742], [4.41, 1.848, 21.738], [4.412, 7.096, 21.74], [2.66, 9.854, 23.492], [7.715, 6.243, 14.488], [9.765, 7.149, 18.25], [9.9, 3.268, 19.383], [0.514, 0.493, 17.78], [8.026, 0.278, 17.732], [7.967, 3.488, 14.546], [9.66, 7.416, 23.558], [2.662, 5.977, 22.035], [3.68, 9.121, 15.314], [0.969, 4.47, 19.503], [2.486, 4.015, 16.103], [7.528, 2.674, 18.671], [6.161, 5.98, 22.032], [-0.239, 9.746, 16.289], [9.666, 2.163, 23.551], [2.729, 0.438, 19.852], [7.912, 8.567, 23.13], [2.522, 8.511, 19.538], [7.917, 4.572, 21.552], [0.916, 1.847, 21.733], [0.907, 9.819, 21.544], [8.257, 5.757, 17.836], [6.164, 9.859, 23.501], [9.754, 8.6, 19.61], [4.417, 9.82, 21.546], [9.666, 4.606, 23.509], [0.952, 9.836, 19.387], [2.662, 2.16, 23.558], [4.163, 5.511, 17.786], [0.916, 5.854, 18.006], [4.407, 4.57, 21.552], [4.411, 3.313, 23.133], [6.093, 0.208, 19.807], [6.162, 4.606, 23.503], [2.653, 7.042, 18.137], [6.126, 6.659, 17.864], [9.46, 2.052, 14.185], [0.924, 8.461, 17.698], [7.91, 7.096, 21.74], [9.664, 0.728, 22.025], [6.162, 2.166, 23.554], [0.912, 8.563, 23.129], [6.162, 0.731, 22.026], [2.664, 7.414, 23.561], [9.661, 9.857, 23.5], [7.913, 1.847, 21.738], [9.134, 8.106, 16.56], [2.674, 5.851, 19.903], [0.914, 3.312, 23.131], [0.912, 4.568, 21.55], [5.443, 7.388, 12.276], [1.023, 9.043, 15.006], [7.364, 7.989, 18.765], [4.887, 4.502, 14.493], [9.269, 3.527, 16.849], [5.047, 10.14, 17.303], [2.342, 6.878, 15.806], [9.275, 7.432, 14.575], [9.205, 8.307, 11.222], [5.159, 10.124, 11.764], [4.606, 7.832, 18.636], [1.273, 4.93, 15.108], [0.298, 3.517, 14.451], [5.891, 5.889, 13.562], [4.542, 3.914, 16.358], [9.629, 1.142, 15.864], [4.864, 2.903, 18.282], [8.239, 4.777, 15.898], [5.97, 2.734, 13.98], [7.394, 9.075, 12.333], [7.636, 1.1, 13.538], [6.117, 1.485, 17.672]]}, "run_times": ["melt and quench of 2 cells with the learned potential PET-MAD, 64 runs (166 atoms): 2,144 to 5,477 s each on 4 vCPUs (AMD EPYC, Intel Xeon).", "r²SCAN relaxation, 127 runs (166 atoms): 121 to 1,001 s each on 16 vCPUs (AMD EPYC, Intel Xeon).", "HSE06 single point, 4 runs (166 atoms): 422 to 528 s each on 16 vCPUs (AMD EPYC)."]}